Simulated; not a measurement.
{"formula": "Cs4Au2BiSb", "space_group": "Amm2", "property": "phonon spectrum", "method": {"name": "harmonic phonons by finite displacements in r²SCAN+rVV10", "program": "The DFT code for the forces and phonopy 4.13 for the interpolation, with our own scripts for the force constants and sums", "known_error": "In our tests of r²SCAN on insulators without moments, the highest optical frequency at Γ, without any longitudinal shift, was typically 1.3% from the measured one (91 crystals) and the entropy at 298 K 1.2% (62), with nine in ten within about 6 and 4%, but one soft polar mode was 30% too low."}, "notes": ["The force constants are from frozen waves at 6 distinct wavevectors, on a superlattice that is at least 14 Å across.", "The LO–TO splitting is from Born charges and ε∞ found by perturbation theory with r²SCAN.", "The optical frequencies at Γ are without the shift of the longitudinal modes.", "The sums over the modes are given whether or not the crystal survives to each temperature, and leave out anharmonicity and thermal expansion.", "An instability between the calculated wavevectors could be missed, as could a weak one to a uniform strain.", "The Debye temperature is that of a Debye spectrum with the same mean frequency, and can lie far from the usual one, which rests on the sound waves.", "A negative frequency is an imaginary one.", "Wavevectors q are in the reciprocal axes of the conventional cell. After ≡ comes the shortest equivalent one.", "The vibrations are calculated without spin–orbit coupling, which can shift them with such heavy atoms."], "caution": "Some of these results are doubtful; see the notes after them.", "structure": {"cell": {"a": 7.164, "b": 11.641, "c": 7.971}, "sites": [["Cs", "4d", 0, 0.1655, 0], ["Cs", "4e", 0.5, 0.1679, 0.3644], ["Au", "4c", 0.2563, 0, 0.6883], ["Bi", "2a", 0, 0, 0.433], ["Sb", "2b", 0.5, 0, 0.9387]], "relaxed_in": "r²SCAN+rVV10", "starting_structure": "a calculated one from the Open Quantum Materials Database"}, "values": {"has_imaginary_modes": false, "highest_frequency_cm-1": 173, "optical_frequencies_at_gamma_cm-1": [26, 31, 36, 39, 43, 44, 45, 48, 48, 55, 59, 59, 61, 69, 72, 77, 84, 106, 119, 154, 168], "highest_longitudinal_frequency_at_gamma_cm-1": 173, "frequencies_at_zone_boundary_cm-1": {"q = (0, 0, 1) ≡ (0, 1, 0)": [16, 17, 20, 24, 30, 33, 40, 41, 41, 46, 47, 54, 57, 59, 61, 65, 68, 73, 80, 82, 106, 118, 154, 168], "q = (1/2, 1/2, 1/2)": [17, 17, 26, 27, 37, 37, 40, 40, 44, 47, 48, 49, 54, 55, 58, 60, 64, 65, 82, 87, 113, 116, 157, 166], "q = (1/2, 0, 0)": [18, 19, 27, 27, 30, 30, 31, 32, 47, 48, 50, 51, 53, 54, 60, 61, 72, 74, 77, 83, 113, 116, 161, 169], "q = (0, 1/2, 1/2)": [18, 19, 28, 29, 36, 37, 38, 40, 46, 48, 49, 51, 54, 54, 57, 61, 62, 65, 82, 88, 106, 119, 155, 171], "q = (1/2, 0, 1) ≡ (1/2, 1, 0)": [22, 24, 30, 31, 39, 40, 41, 42, 43, 43, 44, 44, 48, 51, 66, 67, 69, 73, 76, 79, 113, 115, 159, 167]}, "dispersion_cm-1": {"(ζ, 0, 0)": {"ζ = 0": [0, 0, 0, 26, 31, 36, 43, 44, 44, 45, 48, 48, 58, 59, 59, 61, 69, 72, 77, 84, 106, 119, 161, 168], "ζ = 1/8*": [5, 8, 10, 25, 31, 35, 41, 42, 44, 46, 48, 49, 58, 58, 59, 61, 69, 72, 77, 84, 107, 119, 161, 168], "ζ = 1/4*": [9, 15, 20, 24, 29, 34, 37, 38, 44, 47, 49, 50, 57, 57, 59, 62, 70, 73, 77, 83, 109, 118, 161, 168], "ζ = 3/8*": [14, 22, 22, 27, 29, 32, 33, 34, 45, 47, 49, 52, 54, 56, 60, 62, 71, 74, 77, 83, 111, 117, 161, 169], "ζ = 1/2": [18, 19, 27, 27, 30, 30, 31, 32, 47, 48, 50, 51, 53, 54, 60, 61, 72, 74, 77, 83, 113, 116, 161, 169]}, "(0, ζ, 0)": {"ζ = 0": [0, 0, 0, 26, 31, 36, 39, 44, 45, 46, 48, 48, 55, 59, 61, 62, 70, 72, 77, 92, 106, 119, 154, 168], "ζ = 1/4*": [-2, 5, 16, 26, 35, 38, 38, 43, 44, 47, 47, 50, 56, 59, 59, 62, 65, 71, 79, 93, 106, 119, 154, 168], "ζ = 1/2*": [7, 10, 24, 28, 33, 37, 43, 43, 44, 46, 47, 53, 55, 57, 58, 62, 64, 66, 81, 93, 106, 118, 154, 168], "ζ = 3/4*": [13, 15, 22, 28, 30, 34, 41, 42, 42, 46, 47, 54, 57, 58, 60, 62, 65, 69, 79, 88, 106, 118, 154, 168], "ζ = 1": [16, 17, 20, 24, 30, 33, 40, 41, 41, 46, 47, 54, 57, 59, 61, 65, 68, 73, 80, 82, 106, 118, 154, 168]}, "(0, 0, ζ)": {"ζ = 0": [0, 0, 0, 26, 31, 39, 41, 43, 44, 45, 48, 48, 55, 59, 59, 67, 69, 73, 77, 84, 106, 119, 154, 173], "ζ = 1/4*": [-6, 12, 23, 25, 34, 35, 37, 39, 42, 50, 51, 52, 52, 58, 61, 61, 68, 73, 79, 83, 106, 119, 154, 173], "ζ = 1/2*": [7, 20, 26, 26, 32, 38, 38, 39, 42, 48, 50, 51, 53, 55, 62, 62, 68, 73, 79, 82, 106, 119, 155, 171], "ζ = 3/4*": [14, 20, 25, 25, 28, 36, 38, 39, 43, 46, 49, 52, 56, 60, 60, 63, 68, 74, 80, 81, 106, 119, 154, 169], "ζ = 1": [16, 17, 20, 24, 30, 33, 40, 41, 41, 46, 47, 54, 57, 59, 61, 65, 68, 73, 80, 82, 106, 118, 154, 168]}}, "density_of_states": {"bin_width_cm-1": 10, "percent_of_modes": [1, 6, 11, 12, 17, 16, 11, 4, 6, 0, 2, 6, 0, 0, 0, 4, 4, 1]}, "mean_frequency_cm-1": 63, "mean_frequency_by_element_cm-1": {"Cs": 51, "Au": 61, "Bi": 72, "Sb": 102}, "debye_temperature_of_the_mean_frequency_K": 120, "widest_gap_cm-1": 35, "branch_groups": [{"branches": 20, "range_cm-1": [0, 93], "kinetic_energy_percent": {"Cs": 60, "Au": 24}}, {"branches": 2, "range_cm-1": [106, 119], "kinetic_energy_percent": {"Bi": 56, "Sb": 32, "Au": 11}}, {"branches": 2, "range_cm-1": [154, 173], "kinetic_energy_percent": {"Au": 48, "Sb": 46}}], "zero_point_energy_meV_per_atom": 11.7, "vibrational_free_energy_meV_per_atom": {"50 K": 8, "100 K": -6, "200 K": -50, "298 K": -105, "600 K": -321, "1000 K": -668}, "vibrational_entropy_J_per_K_mol_atoms": {"50 K": 18.4, "100 K": 33.0, "200 K": 49.5, "298 K": 59.3, "600 K": 76.7, "1000 K": 89.4}, "isochoric_heat_capacity_J_per_K_mol_atoms": {"50 K": 18.9, "100 K": 22.9, "200 K": 24.4, "298 K": 24.7, "600 K": 24.9, "1000 K": 24.9}, "isochoric_specific_heat_at_298_K_J_per_g_K": 0.157, "mean_on_site_force_constant_N_per_m": {"Cs": 23, "Au": 71, "Bi": 86, "Sb": 92}, "rms_displacement_along_one_axis_at_298_K_Å": null, "rms_displacement_along_one_axis_at_0_K_Å": null, "rms_displacement_by_axis_at_298_K_Å": null}, "ground_state": {"method": "r²SCAN+rVV10", "program": "dft", "energy_above_hull_meV_per_atom": 0, "magnetic_order": "none"}, "notes_on_the_results": {"notes": ["No mode is imaginary at the wavevectors that were calculated. Between them the interpolation dips to 6i cm⁻¹ in a few modes, which is probably its own error. Calculated directly at q = (0, 0, 1/3), where it gave 5i, the lowest mode is 6 cm⁻¹.", "The zone's boundary is listed only where a wave doubles the cell. The softest mode there has 37% of its kinetic energy on Au, 27% on Cs, 23% on Bi and 13% on Sb, and moves the atoms mostly along c.", "The displacements are unsettled and may be far off, and the sums at 50 to 200 K are less sure than the rest, since they rest on the longest waves, which the interpolation makes too soft.", "The dispersion's lines are in the reciprocal axes of the conventional cell, and run from Γ up to the wave that doubles the primitive cell. A point with * is interpolated, which is least sure for the lowest branches, and can make a real mode imaginary. At ζ = 0 the longitudinal modes have their shift for that direction. Here the interpolation may well make the lowest modes too soft.", "The remaining notes are on the crystal's structure and ground state.", "Spin–orbit coupling narrows the gap in r²SCAN+rVV10 little, if at all. In our tests on such compounds of Pb, Bi or Po, that gap was typically 20 to 30% narrower than HSE06's, which may itself be too wide."]}, "run_times": {"this_property": ["r²SCAN+rVV10 single point, 2 runs (8 atoms): 42 s (72 k-points) and 65 s (128 k-points) on 4 vCPUs (Intel Xeon).", "r²SCAN+rVV10 single point, 73 runs: from 13 s (8 atoms, 128 k-points) to 3.4 min (48 atoms, 12 k-points) on 16 vCPUs (Intel Xeon), summing to 65 min.", "r²SCAN DFPT permittivity and Born charges with their ground state (8 atoms, 72 k-points, 336-point k-mesh for the density and further k-points of its own for the field's response): 2.0 min on 16 vCPUs (Intel Xeon).", "phonopy, phonon spectrum and thermal properties from given force constants (8 atoms): 2 s on 4 vCPUs (AMD EPYC).", "phonopy, phonon density of states from given force constants (8 atoms): 2 s on 4 vCPUs (AMD EPYC).", "phonopy, phonon dispersion from given force constants (8 atoms): 2 s on 4 vCPUs (AMD EPYC).", "Together these used 18 vCPU-hours."]}}